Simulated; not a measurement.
{"formula": "LaY2Pt2", "space_group": "P4/mbm", "property": "Bader charges", "method": {"name": "r²SCAN, with Bader's analysis of the density", "program": "our DFT code", "known_error": "In our tests on over 100 crystals, our DFT code's and VASP's mean charges of an element differed by 0.01 e in the median, and by about 0.3 e at most, in perchlorates, where our DFT code's match a calculation with all the electrons."}, "notes": ["A Bader charge is not an oxidation state: in a salt it's usually smaller, and in an alloy it also counts how the atoms share the space.", "Our own script averages the atoms' charges, and gives any maximum of the density on a bond between two like atoms of a non-metal or metalloid to those atoms.", "Electrons between the atoms, as in an electride, count as an atom's unless the density has a maximum there.", "The values leave out spin–orbit coupling."], "values": {"mean_charges_e": {"La": 0.81, "Y": 1.65, "Pt": -2.06}, "mean_basin_volumes_Å3": {"La": 27.2, "Y": 16.4, "Pt": 31.6}}, "structure": {"cell": {"a": 7.858, "c": 3.996}, "sites": [["La", "2a", 0, 0, 0], ["Y", "4h", 0.1561, 0.6561, 0.5], ["Pt", "4g", 0.3637, 0.8637, 0]], "relaxed_in": "r²SCAN", "starting_structure": "a calculated one from the Alexandria database"}, "ground_state": {"method": "r²SCAN", "program": "our DFT code", "energy_above_hull_meV_per_atom": 93, "magnetic_order": "none"}, "run_times": {"this_property": ["Our DFT code, r²SCAN single point with Bader charges (10 atoms, 350 k-points): 17 s on 4 vCPUs (AMD EPYC)."]}}